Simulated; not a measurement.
{"formula": "MgIrSn4", "space_group": "I4/mcm", "property": "relaxed structure and formation energy", "method": {"name": "r²SCAN", "program": "dft", "known_error": "On alloys and other crystals with few anions or none in our tests, it missed measured formation enthalpies by 0.05 eV per atom and volumes by 1.5% on average. Its competing phases and elements may have used any of our builds. Put on one zero, their energies agreed within 0.13 meV per atom in nine of ten, but about one magnetic run in fifty ended in another state."}, "notes": ["A learned potential took the relaxation's first steps, and DFT finished it. No distortion of lower symmetry was looked for, except any that an order of spins or orbitals brings, so the crystal may be unstable against one.", "The values with spin–orbit coupling rest on a further run, with no atom moved. All the others leave it out.", "The hull is built from a list of measured and predicted phases of these elements, in the same method. Most of those were relaxed by a learned potential and then loosely by DFT, which in a few left the potential's cell as it was.", "In our tests the cohesive energies of 22 transition metals missed by 0.4 eV per atom on average, and a compound carries its elements' errors in proportion.", "The states at the Fermi level are averaged over about 0.1 eV.", "The formation energy is relative to hcp Mg, fcc Ir and grey Sn.", "Our list of phases has no other structure of this formula, so none was compared.", "r²SCAN puts grey tin, the reference for Sn, about 0.1 eV per atom too far below white tin, the metal (against the real difference in Mehl et al., arXiv:2010.07168). So a metal's formation energy can be about 0.1 eV too high for each Sn atom, as our fit to measured intermetallics also finds, with a wide scatter. That changes its energy above the hull only where elemental Sn is a competing phase."], "values": {"formation_energy_eV_per_atom": -0.143, "energy_above_hull_meV_per_atom": 88, "cohesive_energy_eV_per_atom": 3.79, "band_gap_eV": 0.0, "states_at_fermi_level_per_eV_per_atom": 0.45, "unenhanced_sommerfeld_coefficient_mJ_per_K2_per_mol_of_atoms": 1.07, "density_g_per_cm3": 8.56, "volume_Å3_per_atom": 22.36, "magnetic_order": "none", "formation_energy_with_spin_orbit_eV_per_atom": -0.134, "band_gap_with_spin_orbit_eV": 0.0, "states_at_fermi_level_with_spin_orbit_per_eV_per_atom": 0.41, "dimensions_of_bonding": 3, "is_polar": false, "nearest_neighbours_Å": {"Ir–Sn": 2.87, "Mg–Ir": 2.93}, "neighbours": {"Mg": "2 Ir at 2.93 Å and 8 Sn at 3.04 Å", "Ir": "8 Sn at 2.87 Å and 2 Mg at 2.93 Å", "Sn": "2 Ir at 2.87 Å, 5 Sn at 2.97 to 3.32 Å and 2 Mg at 3.04 Å"}, "lowest_mixture_of_other_formulas": [{"formula": "MgIrSn2", "space_group": "Cmcm", "share_of_atoms": 0.667, "formation_energy_eV_per_atom": -0.346, "structure_is_by_analogy": true}, {"formula": "Sn", "share_of_atoms": 0.333}], "energy_above_that_mixture_meV_per_atom": 88}, "structure": {"cell": {"a": 6.77, "c": 11.707}, "sites": [["Mg", "4c", 0, 0, 0], ["Ir", "4a", 0, 0, 0.25], ["Sn", "16l", 0.1552, 0.6552, 0.14]], "relaxed_in": "r²SCAN", "before_relaxation": {"source": "a calculated one, made by putting other elements into a structure from the Materials Project or the Crystallography Open Database and relaxing it with the learned potential PET-OMat", "space_group": "I4/mcm", "cell": {"a": 6.869, "c": 11.599}, "sites": [["Mg", "4c", 0, 0, 0], ["Ir", "4a", 0, 0, 0.25], ["Sn", "16l", 0.1548, 0.6548, 0.1392]]}}, "notes_on_the_results": {"notes": ["The relaxed crystal is itself among the listed phases, one from Alexandria.", "No lower state came from starting with parallel or opposed spins."]}, "run_times": {"relaxation_and_ground_state": ["The learned potential PET-MAD, first guess at the structure, which DFT may not use (12 atoms): 12 s on 4 vCPUs (Intel Xeon).", "r²SCAN single point, 7 runs (12 atoms): from 15 s to 73 s (both of those: 147 k-points, spin-polarised, light settings) on 4 vCPUs (Intel Xeon), summing to 3.8 min.", "r²SCAN single point, 4 runs (24 atoms, 64 k-points, spin-polarised, light settings): 9 to 23 s each on 16 vCPUs, summing to 57 s.", "r²SCAN relaxation, 2 runs (12 atoms, 5 steps): 7 s (144 k-points) and 13 s (432 k-points) on 16 vCPUs.", "r²SCAN single point with band energies (12 atoms, 200 k-points, bands at 90 k-points): 9 s on 16 vCPUs (AMD EPYC).", "r²SCAN single point with density of states (12 atoms, 75 k-points, 600-point k-mesh for the density of states): 43 s on 4 vCPUs (Intel Xeon).", "r²SCAN+SOC single point with density of states (12 atoms, 75 k-points, 600-point k-mesh for the density of states): 25 s on 16 vCPUs (Intel Xeon).", "Together these used 48 vCPU-minutes."]}}